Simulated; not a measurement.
{"formula": "K2PbTh2Te6", "space_group": "C2/m", "property": "spin–orbit splittings at the band edges", "method": {"name": "r²SCAN with spin–orbit coupling", "program": "dft", "known_error": "In our tests on 11 semiconductors with no atom heavier than tellurium, r²SCAN's split-off energies were typically 5% under the measured ones (in Carrier and Wei, arXiv:cond-mat/0403409), while its gaps are usually too narrow, and its spin splittings have had only one test against measurement (Sakano et al., arXiv:1205.3005)."}, "notes": ["The bands, and so the gap, were made self-consistent with spin–orbit coupling, with no atom moved.", "The crystal has an inversion, which with time reversal keeps every level twofold, so no band's spins are split.", "Coordinates of k are in the reciprocal axes of the conventional cell.", "The remaining notes are on the crystal's structure and ground state.", "The gap in r²SCAN+rVV10 is typically 20 to 30% too narrow, by our tests.", "With spin–orbit coupling a gap in r²SCAN+rVV10 is usually too narrow, so it needn't be nearer the real one than the gap without."], "values": {"r²SCAN_gap_without_the_coupling_eV": 2.15, "r²SCAN_gap_with_the_coupling_eV": 2.05, "valence_top_at": "near k = (0, 0.38, 0)", "conduction_bottom_at": "zone-boundary point k = (0, 1, 0)", "valence_spin_splitting_meV": 0, "valence_spin_splitting_coefficient_α_eV_Å": 0, "conduction_spin_splitting_meV": 0, "conduction_spin_splitting_coefficient_α_eV_Å": 0}, "structure": {"cell": {"a": 7.916, "b": 13.767, "c": 8.509, "beta": 107.34}, "sites": [["K", "4g", 0, 0.1609, 0], ["Pb", "2c", 0, 0, 0.5], ["Th", "4h", 0, 0.3334, 0.5], ["Te", "4i", 0.279, 0, 0.2813], ["Te", "8j", 0.2428, 0.1725, 0.7171]], "relaxed_in": "r²SCAN+rVV10", "starting_structure": "a calculated one from the Alexandria database"}, "ground_state": {"method": "r²SCAN+rVV10", "program": "dft", "energy_above_hull_meV_per_atom": 11, "magnetic_order": "none"}, "notes_on_the_results": {"notes": ["Without the coupling, neither edge is a threefold level that lies clear of the other bands, so no split-off energy is given."]}, "run_times": {"this_property": ["r²SCAN single point, 2 runs (11 atoms): 21 s (3×3×3 k-mesh) and 46 s (100 k-points) on 4 vCPUs (Intel Xeon).", "r²SCAN single point with band energies (11 atoms, 3×3×3 k-mesh, bands at 68 k-points): 10 s on 16 vCPUs (AMD EPYC).", "r²SCAN single point with band energies (11 atoms, 3×3×3 k-mesh, bands at 23 k-points): 38 s on 4 vCPUs (Intel Xeon).", "r²SCAN+SOC single point with band energies (11 atoms, 3×3×3 k-mesh, with a search for the band edges over many further k-points): 12 s on 16 vCPUs (AMD EPYC).", "Together these used 13 vCPU-minutes."]}}